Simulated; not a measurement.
{"series": "Zn adatoms at steps of Ru", "what_changes": "the step", "about": "These values are gathered from the members' own records, and the series may have further members that aren't given here. A pair of members is compared in the methods that have both. The methods disagree on it if two put it in opposite orders, each by more than any stated margin, and it's otherwise too close to tell if one is within that margin. Signs are counted likewise. A percentage is null where the mean size is within the margin. Agreement between methods doesn't show that they're right.", "quantities": [{"quantity": "barrier for hopping along the step's foot, in eV", "methods_and_checks": ["Plane-wave PAW in the DFT code. Sites and paths were searched on a learned potential that was corrected to each member's first method, and were converged in every semilocal one, while any hybrid's values are single points. The steps lie only four to six rows apart, and wider terraces weren't tried. That, the slab's thinness and its k-mesh can each move a small value by a large part of itself. A barrier for hopping is the highest saddle on the lowest route that was found from the adatom's lowest site to a copy of it, less that site's energy. Against 5 measured barriers along steps, r²SCAN+rVV10's median error is 35% (0.27 eV), and against 10 measured Ehrlich–Schwoebel barriers it is 0.15 eV (120% of their mean size), with 0.68 eV the worst. PBEsol's are 39% and 136%, and RPBE's 30% and 98%. Always guessing the median measured value would err by 18% and 0.05 eV (44%), so both miss our marks. It was noticed afterwards that one measured descent probably counts from a trap at the step's brink. Counted so, r²SCAN+rVV10's median error falls to 0.10 eV (85%), which still misses. Real steps have kinks, at which descent can be easier."], "members": [{"member": "a B step (with a triangular microfacet) of Ru(0001)", "note": "Its own record lists a doubt.", "PBEsol": 0.39, "r²SCAN+rVV10": 0.373, "RPBE": 0.312}, {"member": "an A step (with a square microfacet) of Ru(0001)", "note": "Its own record lists a doubt.", "PBEsol": 0.484, "r²SCAN+rVV10": 0.487, "RPBE": 0.396}], "agreement": {"margin": 0.02, "all methods": {"on_each_member's_sign": {"agree": 2, "disagree": 0}, "on_each_pair's_order": {"agree": 1, "disagree": 0}}, "r²SCAN+rVV10 against PBEsol": {"on_each_member's_sign": {"agree": 2, "disagree": 0}, "on_each_pair's_order": {"agree": 1, "disagree": 0}, "mean_difference": -0.007, "mean_absolute_difference_as_percent_of_the_mean_size": 2.3, "mean_absolute_difference_in_changes_between_members_as_percent_of_their_mean_size": 21.3}, "RPBE against PBEsol": {"on_each_member's_sign": {"agree": 2, "disagree": 0}, "on_each_pair's_order": {"agree": 1, "disagree": 0}, "mean_difference": -0.083, "mean_absolute_difference_as_percent_of_the_mean_size": 19.0, "mean_absolute_difference_in_changes_between_members_as_percent_of_their_mean_size": 10.6}}}, {"quantity": "Ehrlich–Schwoebel barrier, by a hop, in eV", "methods_and_checks": ["Plane-wave PAW in the DFT code. Sites and paths were searched on a learned potential that was corrected to each member's first method, and were converged in every semilocal one, while any hybrid's values are single points. The steps lie only four to six rows apart, and wider terraces weren't tried. That, the slab's thinness and its k-mesh can each move a small value by a large part of itself. An Ehrlich–Schwoebel barrier is the descent's saddle less that of the terrace's hop. Against 5 measured barriers along steps, r²SCAN+rVV10's median error is 35% (0.27 eV), and against 10 measured Ehrlich–Schwoebel barriers it is 0.15 eV (120% of their mean size), with 0.68 eV the worst. PBEsol's are 39% and 136%, and RPBE's 30% and 98%. Always guessing the median measured value would err by 18% and 0.05 eV (44%), so both miss our marks. It was noticed afterwards that one measured descent probably counts from a trap at the step's brink. Counted so, r²SCAN+rVV10's median error falls to 0.10 eV (85%), which still misses. Real steps have kinks, at which descent can be easier."], "members": [{"member": "a B step (with a triangular microfacet) of Ru(0001)", "note": "Its own record lists a doubt.", "PBEsol": 0.455, "r²SCAN+rVV10": 0.479, "RPBE": 0.325}, {"member": "an A step (with a square microfacet) of Ru(0001)", "note": "Its own record lists a doubt.", "PBEsol": 0.221, "r²SCAN+rVV10": 0.264, "RPBE": 0.12}], "agreement": {"margin": 0.02, "all methods": {"on_each_member's_sign": {"agree": 2, "disagree": 0}, "on_each_pair's_order": {"agree": 1, "disagree": 0}}, "r²SCAN+rVV10 against PBEsol": {"on_each_member's_sign": {"agree": 2, "disagree": 0}, "on_each_pair's_order": {"agree": 1, "disagree": 0}, "mean_difference": 0.0335, "mean_absolute_difference_as_percent_of_the_mean_size": 9.9, "mean_absolute_difference_in_changes_between_members_as_percent_of_their_mean_size": 8.1}, "RPBE against PBEsol": {"on_each_member's_sign": {"agree": 2, "disagree": 0}, "on_each_pair's_order": {"agree": 1, "disagree": 0}, "mean_difference": -0.116, "mean_absolute_difference_as_percent_of_the_mean_size": 34.2, "mean_absolute_difference_in_changes_between_members_as_percent_of_their_mean_size": 12.4}}}, {"quantity": "energy at the step's foot, from the terrace, in eV", "methods_and_checks": ["Plane-wave PAW in the DFT code. Sites and paths were searched on a learned potential that was corrected to each member's first method, and were converged in every semilocal one, while any hybrid's values are single points. The steps lie only four to six rows apart, and wider terraces weren't tried. That, the slab's thinness and its k-mesh can each move a small value by a large part of itself. It is negative where the step's foot binds the adatom more strongly than the terrace does. It wasn't checked against measurements."], "members": [{"member": "a B step (with a triangular microfacet) of Ru(0001)", "note": "Its own record lists a doubt.", "PBEsol": -0.554, "r²SCAN+rVV10": -0.546, "RPBE": -0.393}, {"member": "an A step (with a square microfacet) of Ru(0001)", "note": "Its own record lists a doubt.", "PBEsol": -0.885, "r²SCAN+rVV10": -0.894, "RPBE": -0.716}], "agreement": {"margin": 0.02, "all methods": {"on_each_member's_sign": {"agree": 2, "disagree": 0}, "on_each_pair's_order": {"agree": 1, "disagree": 0}}, "r²SCAN+rVV10 against PBEsol": {"on_each_member's_sign": {"agree": 2, "disagree": 0}, "on_each_pair's_order": {"agree": 1, "disagree": 0}, "mean_difference": -0.0005, "mean_absolute_difference_as_percent_of_the_mean_size": 1.2, "mean_absolute_difference_in_changes_between_members_as_percent_of_their_mean_size": 5.1}, "RPBE against PBEsol": {"on_each_member's_sign": {"agree": 2, "disagree": 0}, "on_each_pair's_order": {"agree": 1, "disagree": 0}, "mean_difference": 0.165, "mean_absolute_difference_as_percent_of_the_mean_size": 22.9, "mean_absolute_difference_in_changes_between_members_as_percent_of_their_mean_size": 2.4}}}, {"quantity": "adsorption energy at the step's foot, in eV", "methods_and_checks": ["Plane-wave PAW in the DFT code. Sites and paths were searched on a learned potential that was corrected to each member's first method, and were converged in every semilocal one, while any hybrid's values are single points. The steps lie only four to six rows apart, and wider terraces weren't tried. That, the slab's thinness and its k-mesh can each move a small value by a large part of itself. An adsorption energy is from the clean slab and the free atom, and is negative where the atom binds. Against 26 measured adsorption energies of metal atoms, nearly all on metals, r²SCAN+rVV10's median error is 26% (0.53 eV; always guessing the measured median gives 15%), and it binds too strongly in 21. That misses our mark of 10%."], "members": [{"member": "a B step (with a triangular microfacet) of Ru(0001)", "note": "Its own record lists a doubt.", "PBEsol": -2.496, "r²SCAN+rVV10": -2.579, "RPBE": -1.591}, {"member": "an A step (with a square microfacet) of Ru(0001)", "note": "Its own record lists a doubt.", "PBEsol": -2.765, "r²SCAN+rVV10": -2.876, "RPBE": -1.858}], "agreement": {"margin": 0.02, "all methods": {"on_each_member's_sign": {"agree": 2, "disagree": 0}, "on_each_pair's_order": {"agree": 1, "disagree": 0}}, "r²SCAN+rVV10 against PBEsol": {"on_each_member's_sign": {"agree": 2, "disagree": 0}, "on_each_pair's_order": {"agree": 1, "disagree": 0}, "mean_difference": -0.097, "mean_absolute_difference_as_percent_of_the_mean_size": 3.7, "mean_absolute_difference_in_changes_between_members_as_percent_of_their_mean_size": 10.4}, "RPBE against PBEsol": {"on_each_member's_sign": {"agree": 2, "disagree": 0}, "on_each_pair's_order": {"agree": 1, "disagree": 0}, "mean_difference": 0.906, "mean_absolute_difference_as_percent_of_the_mean_size": 34.4, "mean_absolute_difference_in_changes_between_members_as_percent_of_their_mean_size": 0.7}}}]}